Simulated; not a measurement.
{"material": "amorphous SiO₂/largely crystalline HfO₂ with an oxide layer of 50% B and 50% Dy", "family": "dipole layers between amorphous silica and largely crystalline hafnia", "design": {"dopant": "B", "codopant": "Dy", "share": 50}, "added_cations_1e14_per_cm2": {"B": 3.63, "Dy": 3.63}, "method": "Learned potentials made this structure. NEP89 quenched the two films, and PET-MAD relaxed them, and then, with every mass set to 25 u, melted the middle of the stack at 5000 K, held it at 3200 K for 4.5 ps, cooled it to 1400 K in 9 ps and then to 100 K, and relaxed it. r²SCAN in our DFT code at 500 eV (PAW, Γ point, dipole correction) then relaxed it for up to 12 steps, towards 0.12 eV/Å. Atoms tagged 0 stayed where the potentials put them, and those tagged 2 moved as one body. The undoped stacks' and crystalline oxides' values were calculated beforehand in our DFT code, with the same PAW files. A threshold shift is the vacuum step of a blank, which is the same stack with a layer of HfO₂, less this stack's. The learned potential is poor for open 4f shells, so it melted Y in place of Dy, and only the DFT relaxation tells the two apart. There Dy is trivalent, with its 4f electrons held in the core, so their levels are left out of the gap.", "check_against_measurements": "This method missed its check: for six elements, differences between mean shifts were 0.32 V off, where 0.25 was allowed and predicting no change gives 0.44. That supports a large change's direction, and not its size. The other quantities are unchecked. No measured shift was compared for B. Measured with Dy alone, in other stacks: about −0.25 V from a 1 nm cap, of which an unknown share reached the interface (Van Elshocht et al., Journal of Vacuum Science and Technology B 27, 209, 2009).", "limits": "There is no silicon channel, gate metal or fixed charge, and the layer was put at the interface by hand. The potentials have no explicit long-range electrostatics. PET-MAD's energies favour large dipoles more than r²SCAN's do, so it probably exaggerates differences between layers. The slab's free faces can set its gap. The melt's height is fixed by an assumed volume for each oxide, which the added thickness mostly repeats.", "note": "This is one small glass. Its step scatters from glass to glass by 0.6 to 1.2 V, depending on the layer, so only the mean of many is a prediction. A state's shares are as our DFT code divides it among the atoms, and another division would give other shares.", "caution": "Some of these results are doubtful; see the notes after them.", "zero_of_the_shifts": "The blank only adds HfO₂ to HfO₂, which should shift nothing, yet its vacuum step lies 0.26 ± 0.05 V from that of the stack with no layer, for an unknown cause. So the zero of these shifts is unsure by about that much, and those from the blank were mostly more negative than the measured ones.", "threshold_shift_of_all_cells_V": {"mean": -0.361, "standard_error": 0.077, "cells": 128, "mean_from_the_stack_with_no_layer": -0.097}, "r2SCAN": {"vacuum_step_hafnia_less_silica_eV": 1.206, "slab_gap_eV": 3.011, "highest_filled_state_shares": {"O": 0.95, "Si": 0.0, "Hf": 0.05, "Dy": 0.0, "B": 0.0}, "lowest_empty_state_shares": {"O": 0.7, "Si": 0.25, "Hf": 0.03, "Dy": 0.02, "B": 0.0}, "threshold_shift_V": -2.79, "largest_force_left_eV_per_angstrom": 0.113, "dopants": {"B": {"effective_coordination_number": 2.97, "oxygen_bond_angstrom": 1.377, "share_of_its_oxygens_on_Si": 0.0, "share_of_its_oxygens_on_Hf": 0.91}, "Dy": {"effective_coordination_number": 4.93, "oxygen_bond_angstrom": 2.294, "share_of_its_oxygens_on_Si": 0.14, "share_of_its_oxygens_on_Hf": 0.91}}, "Si_O_Si_bridges": 44, "oxygens_on_one_Si": 8, "O_O_bonds": 0}, "structure_from_the_learned_potentials": {"cell_angstrom": [10.5, 10.5, 29.0], "elements": "O O Si O O O O Si O O O Si O O O Si O Si Si O O O O O O O Si O Si Si O O O Si O O Si O Si O Si O O O O Si O O Si O Si O O O O Si O O Si O O Si Si O O Si Si O Si Si O O O Hf O Hf O Hf Hf Hf Hf Hf O O O O O Hf O O O O O O O Hf O Hf O Hf O Hf O O Hf O Hf O Hf O O O Hf O O O O Hf O O O O O Hf O Hf Hf O O O Hf O Hf O O O O Hf O Hf O O O O O Dy O O Dy O O O O O Dy B O Dy B O O O B B", "tags": "01110110011110011111010011011001010100000110011000001100011110110000110111122212122222121112121122212221112212111122212212121121121111112222212111111111111111111111", "positions_angstrom": [[8.967, 6.445, 8.319], [10.088, 0.453, 13.218], [1.259, 3.475, 11.887], [5.011, 6.784, 9.885], [9.405, 0.626, 8.205], [8.137, 5.634, 12.519], [9.148, 4.779, 10.354], [9.169, 3.607, 6.45], [5.308, 5.463, 5.492], [4.31, 3.181, 13.767], [8.461, 8.301, 12.799], [7.698, 7.15, 12.012], [3.658, 7.877, 11.853], [7.286, 8.563, 8.083], [1.901, 3.538, 7.732], [0.792, 0.462, 12.119], [8.45, 0.494, 10.687], [2.006, 4.333, 9.103], [9.591, 10.475, 9.67], [2.845, 9.503, 9.872], [4.008, 9.13, 7.572], [3.576, 4.742, 9.317], [6.119, 5.39, 7.924], [0.86, 5.498, 8.992], [4.362, 0.065, 11.669], [6.291, 1.731, 10.85], [3.455, 10.267, 8.567], [8.206, 2.927, 12.027], [3.221, 9.387, 11.438], [6.698, 5.622, 6.372], [3.082, 10.198, 5.41], [0.421, 0.372, 10.546], [2.336, 0.606, 7.744], [7.62, 1.444, 11.694], [7.866, 4.524, 6.025], [1.362, 1.96, 12.513], [9.377, 0.523, 6.578], [7.292, 7.122, 6.016], [1.704, 3.716, 6.13], [3.676, 7.601, 5.276], [1.979, 0.696, 6.149], [1.937, 9.808, 12.387], [6.111, 7.332, 12.31], [3.804, 6.419, 7.456], [4.608, 0.813, 9.09], [3.992, 3.826, 12.319], [7.309, 0.713, 13.098], [8.884, 2.026, 6.126], [8.414, 7.812, 8.994], [9.402, 3.874, 8.035], [4.685, 5.792, 8.647], [0.396, 0.261, 6.001], [1.403, 3.378, 10.283], [2.464, 4.388, 12.402], [2.661, 4.949, 5.567], [9.754, 5.168, 8.94], [0.123, 4.007, 5.768], [10.389, 4.086, 12.489], [8.701, 0.254, 17.258], [4.76, 5.212, 11.968], [7.818, 7.315, 10.413], [7.172, 8.71, 6.449], [8.908, 4.372, 11.871], [4.001, 2.651, 11.168], [8.358, 9.813, 6.08], [4.127, 9.036, 5.955], [3.829, 6.07, 5.873], [2.122, 2.226, 5.573], [4.843, 6.771, 11.501], [4.777, 1.316, 10.65], [5.762, 9.239, 5.783], [9.582, 8.876, 9.394], [8.928, 0.663, 15.647], [10.376, 2.192, 14.729], [4.472, 0.73, 18.063], [3.939, 9.368, 22.189], [0.437, 5.487, 23.669], [2.186, 1.532, 23.292], [2.604, 0.989, 17.192], [7.434, 4.124, 22.199], [5.556, 2.468, 17.621], [2.187, 6.784, 23.297], [9.177, 5.534, 21.717], [7.439, 7.932, 23.724], [9.174, 0.284, 21.706], [0.436, 7.93, 23.72], [9.287, 6.453, 15.427], [0.436, 4.121, 22.194], [1.891, 2.228, 18.697], [7.439, 6.286, 18.469], [6.4, 1.953, 19.339], [5.689, 8.254, 21.908], [7.488, 4.488, 20.149], [2.186, 5.533, 21.714], [9.331, 1.339, 18.231], [3.195, 4.265, 15.444], [7.434, 2.679, 23.721], [7.436, 9.37, 22.189], [9.183, 3.008, 21.905], [9.275, 5.483, 19.52], [9.186, 8.254, 21.905], [0.435, 9.369, 22.19], [7.431, 0.237, 23.663], [0.243, 3.817, 20.09], [7.799, 8.294, 18.376], [0.703, 7.191, 16.458], [9.182, 1.533, 23.291], [5.685, 3.007, 21.908], [5.765, 5.425, 19.551], [5.688, 5.536, 21.715], [5.132, 7.315, 19.128], [9.323, 4.698, 17.65], [0.847, 8.191, 18.648], [7.146, 10.293, 17.687], [3.938, 0.234, 23.662], [2.188, 3.004, 21.902], [0.437, 2.677, 23.714], [0.144, 5.014, 16.239], [5.684, 0.284, 21.704], [3.937, 7.929, 23.719], [6.589, 9.504, 14.89], [2.187, 8.254, 21.905], [7.266, 9.277, 20.037], [5.688, 6.783, 23.302], [2.79, 7.685, 18.952], [8.537, 9.776, 14.119], [5.684, 1.53, 23.292], [0.82, 6.03, 19.087], [6.447, 2.114, 15.958], [0.428, 0.237, 23.662], [5.817, 0.128, 19.533], [3.776, 2.675, 16.459], [2.013, 4.366, 19.175], [0.536, 9.62, 19.984], [4.834, 7.946, 15.288], [5.128, 5.493, 15.377], [7.433, 5.487, 23.679], [9.185, 6.784, 23.301], [3.933, 2.676, 23.721], [3.937, 4.121, 22.196], [2.184, 0.282, 21.709], [3.478, 0.07, 15.355], [3.936, 5.486, 23.671], [3.928, 4.43, 19.912], [9.388, 9.252, 17.473], [2.284, 8.738, 15.425], [1.828, 9.597, 17.323], [9.299, 3.689, 15.336], [0.11, 1.377, 19.865], [5.774, 4.443, 17.759], [6.942, 7.672, 16.389], [1.061, 1.475, 15.975], [4.185, 9.322, 20.006], [1.311, 3.88, 14.842], [5.277, 1.056, 14.593], [6.154, 8.383, 15.548], [3.039, 6.475, 15.068], [7.344, 5.372, 16.442], [10.15, 7.517, 15.583], [2.067, 4.691, 17.143], [9.419, 7.496, 19.261], [10.238, 8.669, 14.863], [4.0, 8.091, 19.358], [4.395, 6.621, 15.245]]}, "structure_after_r2SCAN": {"cell_angstrom": [10.5, 10.5, 29.0], "elements": "O O Si O O O O Si O O O Si O O O Si O Si Si O O O O O O O Si O Si Si O O O Si O O Si O Si O Si O O O O Si O O Si O Si O O O O Si O O Si O O Si Si O O Si Si O Si Si O O O Hf O Hf O Hf Hf Hf Hf Hf O O O O O Hf O O O O O O O Hf O Hf O Hf O Hf O O Hf O Hf O Hf O O O Hf O O O O Hf O O O O O Hf O Hf Hf O O O Hf O Hf O O O O Hf O Hf O O O O O Dy O O Dy O O O O O Dy B O Dy B O O O B B", "tags": "01110110011110011111010011011001010100000110011000001100011110110000110111122212122222121112121122212221112212111122212212121121121111112222212111111111111111111111", "positions_angstrom": [[8.967, 6.445, 8.319], [10.187, 0.358, 13.151], [1.343, 3.485, 11.893], [5.025, 6.806, 9.858], [9.405, 0.626, 8.205], [8.141, 5.566, 12.5], [9.147, 4.765, 10.342], [9.169, 3.607, 6.45], [5.308, 5.463, 5.492], [4.546, 3.067, 13.6], [8.598, 8.203, 12.746], [7.75, 7.096, 12.002], [3.717, 7.852, 11.854], [7.286, 8.563, 8.083], [1.901, 3.538, 7.732], [0.867, 0.431, 12.056], [8.493, 0.429, 10.672], [2.007, 4.332, 9.109], [9.633, 10.45, 9.654], [2.885, 9.462, 9.854], [4.008, 9.13, 7.572], [3.574, 4.752, 9.299], [6.119, 5.39, 7.924], [0.86, 5.498, 8.992], [4.441, 0.02, 11.628], [6.362, 1.686, 10.921], [3.455, 10.267, 8.567], [8.368, 2.852, 11.998], [3.294, 9.36, 11.417], [6.698, 5.622, 6.372], [3.082, 10.198, 5.41], [0.486, 0.35, 10.482], [2.336, 0.606, 7.744], [7.721, 1.379, 11.728], [7.866, 4.524, 6.025], [1.392, 1.945, 12.476], [9.377, 0.523, 6.578], [7.292, 7.122, 6.016], [1.704, 3.716, 6.13], [3.676, 7.601, 5.276], [1.979, 0.696, 6.149], [2.015, 9.801, 12.335], [6.168, 7.318, 12.299], [3.804, 6.419, 7.456], [4.608, 0.813, 9.09], [4.124, 3.776, 12.222], [7.47, 0.611, 13.112], [8.884, 2.026, 6.126], [8.414, 7.812, 8.994], [9.402, 3.874, 8.035], [4.685, 5.792, 8.647], [0.396, 0.261, 6.001], [1.437, 3.367, 10.28], [2.605, 4.343, 12.35], [2.661, 4.949, 5.567], [9.754, 5.168, 8.94], [0.123, 4.007, 5.768], [10.504, 4.19, 12.44], [9.123, 0.012, 17.23], [4.874, 5.175, 11.868], [7.827, 7.299, 10.398], [7.172, 8.71, 6.449], [8.988, 4.34, 11.872], [4.063, 2.638, 11.037], [8.358, 9.813, 6.08], [4.127, 9.036, 5.955], [3.829, 6.07, 5.873], [2.122, 2.226, 5.573], [4.906, 6.754, 11.484], [4.856, 1.285, 10.642], [5.762, 9.239, 5.783], [9.609, 8.855, 9.351], [9.278, 0.484, 15.626], [10.649, 1.987, 14.726], [4.87, 0.453, 17.906], [4.409, 9.058, 22.04], [0.907, 5.176, 23.52], [2.656, 1.221, 23.144], [2.989, 0.736, 17.078], [7.904, 3.814, 22.05], [5.913, 2.241, 17.54], [2.657, 6.473, 23.148], [9.647, 5.224, 21.569], [7.909, 7.622, 23.575], [9.645, -0.027, 21.557], [0.907, 7.619, 23.571], [9.633, 6.248, 15.342], [0.906, 3.81, 22.046], [2.351, 1.977, 18.58], [7.881, 6.001, 18.318], [6.776, 1.687, 19.212], [6.16, 7.943, 21.76], [7.944, 4.209, 19.99], [2.656, 5.223, 21.565], [9.784, 1.074, 18.196], [3.54, 4.049, 15.373], [7.904, 2.369, 23.573], [7.906, 9.06, 22.04], [9.653, 2.697, 21.757], [9.719, 5.219, 19.402], [9.656, 7.943, 21.756], [0.905, 9.059, 22.042], [7.901, -0.073, 23.515], [0.695, 3.559, 19.947], [8.216, 8.012, 18.253], [1.074, 7.005, 16.284], [9.652, 1.223, 23.143], [6.155, 2.697, 21.759], [6.221, 5.164, 19.425], [6.158, 5.226, 21.567], [5.591, 7.051, 18.95], [9.766, 4.435, 17.541], [1.269, 7.944, 18.504], [7.572, 10.042, 17.609], [4.408, -0.076, 23.513], [2.658, 2.694, 21.754], [0.907, 2.367, 23.566], [0.531, 4.845, 16.144], [6.154, -0.026, 21.555], [4.407, 7.618, 23.571], [6.84, 9.356, 14.887], [2.657, 7.944, 21.756], [7.703, 8.988, 19.901], [6.158, 6.473, 23.153], [3.255, 7.445, 18.687], [8.764, 9.618, 14.134], [6.154, 1.22, 23.143], [1.274, 5.797, 18.953], [6.846, 1.931, 15.896], [0.898, -0.074, 23.513], [6.244, -0.156, 19.397], [4.188, 2.37, 16.225], [2.459, 4.138, 19.098], [1.0, 9.346, 19.839], [5.146, 7.728, 15.268], [5.502, 5.271, 15.284], [7.903, 5.177, 23.531], [9.655, 6.474, 23.152], [4.403, 2.366, 23.573], [4.407, 3.81, 22.047], [2.654, -0.029, 21.56], [3.79, -0.169, 15.198], [4.406, 5.176, 23.522], [4.402, 4.133, 19.755], [9.803, 9.009, 17.348], [2.688, 8.485, 15.311], [2.196, 9.368, 17.178], [9.609, 3.546, 15.232], [0.595, 1.1, 19.819], [6.176, 4.204, 17.625], [7.318, 7.443, 16.243], [1.431, 1.3, 15.882], [4.623, 9.032, 19.851], [1.642, 3.694, 14.754], [5.54, 0.96, 14.571], [6.467, 8.182, 15.499], [3.408, 6.23, 14.918], [7.75, 5.087, 16.31], [10.475, 7.332, 15.451], [2.492, 4.449, 17.053], [9.846, 7.228, 19.105], [10.484, 8.486, 14.732], [4.453, 7.827, 19.156], [4.755, 6.386, 15.158]]}, "notes_on_the_results": {"known_limit": "Where our DFT code holds a lanthanide's 4f shell in the core, it uses pslibrary's PAW files with an added f projector. That projector was set by agreement with VASP, so a repeat in VASP isn't wholly independent. "}, "run_times": ["melt and quench of 2 cells with the learned potential PET-MAD, 64 runs (164 atoms): 2,063 to 5,415 s each on 4 vCPUs (AMD EPYC, Intel Xeon).", "r²SCAN relaxation in our DFT code, 128 runs (164 atoms): 121 to 945 s each on 16 vCPUs (AMD EPYC, Intel Xeon).", "HSE06 single point in our DFT code, 4 runs (164 atoms): 488 to 1,310 s each on 16 vCPUs (AMD EPYC, Intel Xeon)."]}